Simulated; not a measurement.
{"formula": "Ag2GeF8", "space_group": "C2/m", "property": "Bader charges", "method": {"name": "r²SCAN+rVV10, with Bader's analysis of the density", "program": "our DFT code", "known_error": "In our tests on over 100 crystals, our DFT code's and VASP's mean charges of an element differed by 0.01 e in the median, and by about 0.3 e at most, in perchlorates, where our DFT code's match a calculation with all the electrons."}, "notes": ["Sites are numbered by element in the order of the structure's list, and are given only where an element's atoms differ by 0.05 e or more.", "A Bader charge is not an oxidation state: in a salt it's usually smaller, and in an alloy it also counts how the atoms share the space.", "Our own script averages the atoms' charges, and gives any maximum of the density on a bond between two like atoms of a non-metal or metalloid to those atoms.", "The remaining notes are on the crystal's structure and ground state.", "Without a U, the gap in r²SCAN+rVV10 of a compound with moments on an open d shell can be several times too narrow.", "r²SCAN+rVV10 can choose the wrong magnetic order, or give one to a crystal that really has none."], "caution": "The crystal's structure or ground state is in some doubt; see the notes after the results.", "structure": {"cell": {"a": 8.814, "b": 7.048, "c": 4.594, "beta": 98.37}, "sites": [["Ag", "4i", 0.3567, 0, 0.7258], ["Ge", "2a", 0, 0, 0], ["F", "4i", 0.1196, 0, 0.708], ["F", "4i", 0.4113, 0, 0.2449], ["F", "8j", 0.1223, 0.1776, 0.1894]], "relaxed_in": "r²SCAN+rVV10", "starting_structure": "a calculated one from the Alexandria database"}, "values": {"mean_charges_e": {"Ag": 1.33, "Ge": 2.81, "F": -0.68}, "charges_of_unlike_sites_e": {"F1": -0.68, "F2": -0.6, "F3": -0.72}, "mean_basin_volumes_Å3": {"Ag": 15.2, "Ge": 5.4, "F": 13.2}}, "ground_state": {"method": "r²SCAN+rVV10", "program": "our DFT code", "energy_above_hull_meV_per_atom": 39, "magnetic_order": "antiferromagnetic"}, "notes_on_the_results": {"notes": ["The remaining notes are on the crystal's structure and ground state.", "The crystal's relaxation moved far from the starting structure.", "The crystal's strongest bonds, judged by their lengths, formed layers before its relaxation, and now form a three-dimensional network."]}, "run_times": {"this_property": ["Our DFT code, r²SCAN+rVV10 single point with Bader charges (22 atoms, 144 k-points, spin-polarised): 39 s on 16 vCPUs (AMD EPYC)."]}}